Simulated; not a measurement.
{"formula": "Mg2SnSiP4", "space_group": "I-4", "property": "point defect", "of": {"defect": "Pr on Mg's site", "site": ["Mg", "2c", 0, 0.5, 0.25]}, "method": {"name": "HSE06 supercell at one k-point, with the atoms held where r²SCAN left them after a search in PBEsol, and corrected for its size, with the 4f electrons of Pr held in the core, as many as Pr³⁺ has", "program": "VASP 6.6.1, with our DFT code for the band gap and the permittivities, and pydefect 0.10.1 for the correction", "known_error": "This sort of defect wasn't checked systematically, but donors' levels deeper than 0.1 eV were 0.3 eV from measured ones on average, and anion vacancies' 0.5 eV; any level at which the 4f shell of Pr gains or loses an electron is missing, and so is any charge that needs one."}, "notes": ["VASP then ran HSE06 on three of the defect's structures and on the perfect cell, with the atoms held. Those are the states that were stable in r²SCAN or might become so, and the hybrid hasn't tested any other charge. The valence-band top is the perfect cell's highest level, moved by r²SCAN's step from its k-point to the true top, and the gap of 2.3 eV is HSE06's by our DFT code. These values leave out spin–orbit coupling, which hardly changes the ground state's gap.", "The 4f electrons of Pr are held in the core, so any band edge, level or trapping that they would bring is left out.", "Only the nearest neighbours are listed, so longer bonds may be left out.", "The remaining notes are on the crystal's structure and ground state.", "The gap in r²SCAN is typically 20 to 30% too narrow, by our tests."], "caution": "Some of these results are doubtful; see the notes after them.", "structure": {"cell": {"a": 5.8, "c": 10.888}, "sites": [["Mg", "2a", 0, 0, 0], ["Mg", "2c", 0, 0.5, 0.25], ["Sn", "2b", 0, 0, 0.5], ["Si", "2d", 0, 0.5, 0.75], ["P", "8g", 0.2287, 0.273, 0.8661]], "relaxed_in": "r²SCAN", "starting_structure": "a calculated one from the Open Quantum Materials Database"}, "values": {"host_band_gap_eV": 2.34, "stable_charges": [1, 0, -1], "transition_levels": [{"charges": "+1/0", "above_valence_band_eV": 2.12, "below_conduction_band_eV": 0.22}, {"charges": "0/-1", "above_valence_band_eV": 2.16, "below_conduction_band_eV": 0.18}]}, "ground_state": {"method": "r²SCAN", "program": "our DFT code", "energy_above_hull_meV_per_atom": 4, "magnetic_order": "none"}, "notes_on_the_results": {"notes": ["Charges from +1 to −1 were calculated, in a supercell of 48 atoms whose images lie 10.7 Å apart. There, at one mean-value k-point, away from Γ, VASP relaxed ten defect structures with PBEsol, and then, with r²SCAN, the best at each charge that the defect held. A relaxation stops, often at its first step in the second functional, once it is predicted to gain under 4 meV more in the first or 8 meV in the second, and that gain is counted. One that runs out of steps may have up to 50 meV left. The size correction (after Kumagai and Oba) uses a static permittivity of 10.3 to 10.9 by axis. Of two sites it is on the one that is lowest at a charge of +1, by 0.22 eV in PBEsol. Its other charges were started only there, and on another site its levels may differ.", "As the Fermi level rises through the gap, the defect's charge goes from +1 to 0, then −1. (+1/0) lies 2.12 eV above the valence-band top and 0.22 eV below the conduction-band bottom. (0/−1) lies 2.16 eV above the valence-band top and 0.18 eV below the conduction-band bottom.", "Counting from the valence-band top, the study from r²SCAN's energies, in the same gap, has (+1/0) at 2.10 eV; (0/−1) at 2.10 eV.", "At a charge of +1, it has 4 P at 2.80 Å, where Mg had 4 P at 2.57 Å. At a charge of 0, with one unpaired electron and 58% of the atoms' spin on one Pr, it has 4 P at 2.81 Å, where Mg had 4 P at 2.57 Å. At a charge of −1, it has 4 P at 2.78 to 2.93 Å and 1 Sn at 3.33 Å, where Mg had 4 P at 2.57 Å, and lies 0.5 Å off the site.", "The charge 0 is stable by only 0.02 eV, which is within this method's error, so it may not be stable at all."]}, "run_times": {"this_property": ["Our DFT code, r²SCAN single point (8 atoms, 4×4×4 k-mesh): 6 s on 4 vCPUs (AMD EPYC).", "Our DFT code, HSE06 single point with band energies (8 atoms, 4×4×4 k-mesh, bands at 2 k-points): 41 s on 16 vCPUs (AMD EPYC).", "Our DFT code, r²SCAN single point with band energies (8 atoms, 5×5×5 k-mesh, bands at 4 k-points): 9 s on 4 vCPUs (AMD EPYC).", "Our DFT code, r²SCAN DFPT Γ-point phonons, permittivity and Born charges with their ground state (8 atoms, 75 k-points, further k-points of its own for the field's response): 23 s on 16 vCPUs (AMD EPYC).", "pydefect, finite-size charge corrections, 12 runs: 2 to 3 s each on 4 vCPUs (AMD EPYC), summing to 27 s.", "Its runs, timed or not, include those on the perfect crystal, and the semilocal search for the defect's structures."]}}